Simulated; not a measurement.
{"formula": "YSc4Al2", "space_group": "R-3m", "property": "plasma frequency and Fermi velocity", "method": {"name": "r²SCAN", "program": "The DFT code and BoltzTraP2 26.3.1", "known_error": "In our tests on 28 metals, its plasma frequencies missed the measured ones by 13% in the median and were mostly too high, most of all in the magnets Fe and FeSn, at 1.7 and 2.6 times the measured."}, "notes": ["BoltzTraP2 interpolated the bands from 968 irreducible k-points. The sums over the Fermi surface are at 300 K, without spin–orbit coupling. The plasma frequency is Drude's, unscreened. All electrons are taken to have one mean free path λ, which isn't calculated. Correlations that make electrons heavier are left out."], "structure": {"cell": {"a": 5.004, "c": 22.028}, "sites": [["Y", "3a", 0, 0, 0], ["Sc", "6c", 0, 0, 0.1537], ["Sc", "6c", 0, 0, 0.4239], ["Al", "6c", 0, 0, 0.2813]], "relaxed_in": "r²SCAN", "starting_structure": "a calculated one from the Alexandria database"}, "values": {"plasma_frequency_eV": 1.8, "rms_fermi_velocity_1e5_m_per_s": 1.85, "resistivity_times_mean_free_path_1e-16_ohm_m2": 30.1, "lowest_plasma_frequency_eV": 1.36, "highest_plasma_frequency_eV": 1.98, "resistivity_times_mean_free_path_along_best_axis_1e-16_ohm_m2": 24.1, "resistivity_times_mean_free_path_along_worst_axis_1e-16_ohm_m2": 59.6}, "ground_state": {"method": "r²SCAN", "program": "dft", "energy_above_hull_meV_per_atom": 49, "magnetic_order": "none"}, "notes_on_the_results": {"notes": ["The plasma frequency is 1.98 eV in the ab plane and 1.36 along c, with a root mean square of 1.80. On their own k-mesh, these sums have 0.83 states per eV and atom at the Fermi level.", "The resistivity times λ is 24.1 × 10⁻¹⁶ Ω m² in the ab plane and 59.6 along c, with a harmonic mean of 30.1."]}, "run_times": {"this_property": ["r²SCAN single point with band energies, 2 runs (7 atoms, 320 k-points): 12 s (bands at 58 k-points) and 16 s (bands at 132 k-points) on 4 vCPUs (AMD EPYC).", "r²SCAN single point with band energies, 5 runs (7 atoms, 320 k-points): from 8 s (bands at 320 k-points) to 15 s (bands at 968 k-points) on 16 vCPUs (AMD EPYC), summing to 50 s.", "BoltzTraP2, band interpolation and Boltzmann transport, 4 runs (7 atoms, 5 bands): from 3 s (58 irreducible k-points) to 9 s (968 irreducible k-points) on 4 vCPUs (AMD EPYC), summing to 19 s.", "Together these used 16 vCPU-minutes."]}}